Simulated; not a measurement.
{"formula": "YbCmV2O8", "space_group": "I-4m2", "property": "magnetic ground state among collinear orders", "method": {"name": "r²SCAN", "program": "dft", "known_error": "On compounds of Ce, Yb and the actinides in our tests, it told rightly whether a magnet has a net moment or is an antiferromagnet in 29 of 41, and gave moments to 30 of 43 that have no magnetic order."}, "notes": ["The moments are spins alone, and a site's is that within a sphere whose radius is about 0.4 of its atom's shortest bond.", "A label such as V1 counts that element's sites, in the structure's order.", "The values with spin–orbit coupling rest on a further run, with no atom moved and the spins started along c. All the others leave it out.", "Nearly all the compounds of Cm from which the hull is built are copies of like elements' compounds, so a missing competing phase is likelier than usual.", "r²SCAN binds trivalent Yb too weakly, by about 0.6 eV for each Yb atom beyond its usual error, and divalent YbCl₂ by 0.4, in our tests against measurement. It also puts Yb's filled 4f levels too high, which narrows the gap of a compound of divalent Yb or closes it.", "The ground state's two gaps alone don't show whether spin–orbit coupling has inverted the bands.", "Beside the open 4f shell of trivalent Ce, Eu or Yb, the gap in r²SCAN usually opens at the 4f levels, and was 4 to 8 times too narrow in our tests on five oxides.", "With spin–orbit coupling a gap in r²SCAN is usually too narrow, unless the bands are inverted, so it needn't be nearer the real one than the gap without."], "caution": "Some of these results are doubtful; see the notes after them.", "structure": {"cell": {"a": 7.175, "c": 6.316}, "sites": [["Yb", "2a", 0, 0, 0], ["Cm", "2c", 0, 0.5, 0.25], ["V", "2b", 0, 0, 0.5], ["V", "2d", 0, 0.5, 0.75], ["O", "8i", 0.1802, 0, 0.6762], ["O", "8i", 0.313, 0, 0.0817]], "relaxed_in": "r²SCAN", "starting_structure": "a guess, made by putting other elements into another crystal's structure, with its cell estimated from like compounds, by learned potentials and a fit to DFT's volumes"}, "values": {"magnetic_order": "ferrimagnetic", "kind_of_order_is_decided_in_this_method": true, "net_moment_μB_per_formula_unit": 6.0, "magnetisation_T": 0.43, "site_moments_μB": {"Yb": -0.93, "Cm": 6.37, "V1": 0.04}, "with_spin_orbit": {"sizes_of_spin_moments_μB": {"Yb": 0.8, "Cm": 6.14}, "net_spin_moment_μB_per_formula_unit": 5.92}, "without_it_on_the_same_k_points": {"sizes_of_spin_moments_μB": {"Yb": 0.93, "Cm": 6.37}, "net_spin_moment_μB_per_formula_unit": 6.0}, "list_of_orders_from_another_structure_or_filling": [{"order": "spins opposed in half of the Cm–Cm pairs at 5.98 Å, all at 6.32 Å and half of the Cm–Yb pairs at 3.92 Å", "energy_meV_per_magnetic_atom": -131}, {"order": "spins opposed in half of the Cm–Cm pairs at 5.98 Å, none at 6.32 Å and half of the Cm–Yb pairs at 3.92 Å", "energy_meV_per_magnetic_atom": -130}, {"order": "spins opposed in half of the Cm–Cm pairs at 5.98 Å, all at 6.32 Å and 3/4 of the Cm–Yb pairs at 3.92 Å", "energy_meV_per_magnetic_atom": -120}, {"order": "spins opposed in all of the Cm–Cm pairs at 5.98 Å, none at 6.32 Å and half of the Cm–Yb pairs at 3.92 Å", "energy_meV_per_magnetic_atom": -61}, {"order": "the ground state's order (spins opposed in none of the Cm–Cm pairs at 5.98 Å, none at 6.32 Å and all of the Cm–Yb pairs at 3.92 Å)", "energy_meV_per_magnetic_atom": -13.1}, {"order": "parallel spins", "energy_meV_per_magnetic_atom": 0}]}, "ground_state": {"method": "r²SCAN", "program": "dft", "energy_above_hull_meV_per_atom": 7}, "notes_on_the_results": {"notes": ["By their coarse meshes of k-points, the list's energies can be several meV off.", "Spins are opposed in all of the Cm–Yb pairs at 3.92 Å.", "This is the lowest state found from 19 collinear starts. The list's distances and energies, per Yb or Cm atom, are from rougher runs with fewer k-points, on the structure to which parallel spins first relaxed. With the two compared states relaxed and with the full k-points, this state lies 6.3 meV per Yb or Cm atom below parallel spins. The order that is lowest in the list has no final run to set against this one, so the pattern of the opposed spins is in doubt. The list leaves out further states, from −61 up.", "The starting structure's symmetry leaves electrons in a partly filled degenerate level, which this order's lower symmetry splits. Parallel spins weren't found with the same distortion, so the small difference between the two may hold more than a coupling of the spins.", "The list is from before parallel spins gained 128 meV per Yb or Cm atom, so its differences hold much of that gain, and aren't couplings of the spins.", "A run with spin–orbit coupling can settle in several states, so it was started both afresh and from the saved density of a run without the coupling. The start from the density gives the values with the coupling, since it ended 31 meV per Yb atom below the fresh start, which had no gap, or one under 0.05 eV. These starts can't rule out a still lower state. Each run that read the density was on the DFT code, and its time includes a repeat of the run that saved it."]}}